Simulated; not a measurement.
{"formula": "BN", "crystal": "cubic BN", "space_group": "F-43m", "property": "how much a point defect lowers the lattice thermal conductivity", "of": {"defect": "Be on B's site", "site": "4a (0, 0, 0)", "charge": -1, "unpaired_electrons": 0, "guest's_distance_from_that_site_in_r²SCAN_Å": 0.0, "masses_amu": {"Be": 9.0, "B": 10.8}, "1e20_per_cm3_as_percent_of_the_atoms": 0.059}, "series": ["Defects on B's site in cubic BN, at a charge of −1, as scatterers of heat", "Be on B's site in cubic BN, at each charge, as a scatterer of heat", "Be on B's site in different crystals, at a charge of −1, as a scatterer of heat"], "method": {"programs": "VASP 6.6.1 for the forces, phono3py 4.13 for three-phonon scattering and the Boltzmann equation, FourPhonon 1.3 for four-phonon scattering, and our own scripts for the sum over the three lowest branches, isotope scattering (by Tamura's formula), relaxations, force constants and T-matrix", "steps": ["The defect's spin and starting structure were taken from a separate search of ours in VASP, among several structures. By that search's energies in r²SCAN, set against HSE06's band edges, this is its stable charge for Fermi levels from 0.62 to 5.79 eV above the valence-band top, in a gap of 5.79 eV.", "It was relaxed in r²SCAN in supercells of 64 and 216 sites, and from r²SCAN's structure in HSE06 and in PBEsol in 64, each at that method's own lattice constants, in a uniform background charge. Since one k-point can distort a defect in the small supercell, r²SCAN relaxed it there with 4 symmetric ones, and the force that one alone then leaves was taken out of the other two methods' relaxations. Its distances and stretching constants are given for the large supercell in r²SCAN, and for the small one in the other two.", "In each of those, force constants were calculated for the guest and its first neighbours, and for any far-moved or spin-bearing atoms and their neighbours, by moves of ±0.02 Å, with symmetry used for equivalent atoms. In r²SCAN's small supercell that was done for the nearest 17 atoms, out to about the second neighbours, and every method takes the outer ones' part from there. HSE06 and PBEsol take the change from the small supercell to the large one from r²SCAN. Further out, to about 7 Å, the change in the force constants comes from the defect's strain and the pure crystal's third-order constants.", "Each phonon's rate of scattering is the T-matrix's, which holds to all orders for one defect in an endless crystal (after Mingo and others, 2010). It's averaged over the defect's orientations, multiplied by the concentration, and added to the phonon's other rates. A rate that is given for a frequency is a weighted mean over the phonons within about 12% of it, each scaled to it as the fourth power (or within about 20% and as the square, for the pure crystal's). So near a sharp resonance it can be far from the rate at that very frequency. Mass and bonds interfere, so their separate parts don't add up to the whole. A resonance here is a frequency at which one scattering channel's phase shift rises through an odd multiple of π/2, where that channel scatters as strongly as it can. It may be sharp or very broad, and is counted only if the shift goes on by at least 0.1π before it falls back. The shifts are found with the crystal's spectrum smoothed over about 0.2% of its highest frequency, so a resonance that needs a sharper feature of that spectrum, such as a flat band's edge, isn't counted. In 200 tests on coarser grids of frequencies and wavevectors, 96% gave the same result within 3%. In the others the lowest resonance moved by up to 60%, or was found on only one grid.", "The pure crystal was relaxed in each method, at 0 K and with no thermal expansion. HSE06's was relaxed in r²SCAN with the hybrid's change in the forces and stress added, as found in a supercell of 64 atoms.", "Its harmonic force constants come from moving each atom by ±0.02 Å, in r²SCAN in a supercell of 216 atoms. HSE06's and PBEsol's are those, plus the method's own difference from r²SCAN in 64 atoms. Each supercell has one k-point, away from Γ, and a cutoff of 420 eV. The dipoles' long-range part has VASP's Born charges in PBEsol, and the electronic permittivity in r²SCAN from our DFT code. It's multiplied by 0.97 in HSE06 and 0.83 in PBEsol, as fitted to their distant force constants.", "Its third- and fourth-order constants were fitted to the forces in small, randomly shaken supercells, in r²SCAN and in PBEsol. HSE06 has no fit of its own. It takes r²SCAN's, with the third order multiplied by 1.06, the ratio of the two methods' cubic forces in one shaken supercell.", "The conductivity is the lattice's alone, with three-phonon, four-phonon and natural isotope scattering, and is a mean over directions unless one is named. Relaxation times were summed over a mesh of 29,791 wavevectors, except in the three lowest branches, which our own script summed over 6,000 distinct ones that crowd towards Γ. There the three- and four-phonon rates are interpolated, with the three-phonon ones near Γ calculated on meshes two and four times as fine. For longer waves than were calculated, both are taken to fall as the square of the frequency. What the full solution of the Boltzmann equation adds to the relaxation times' result was taken from a mesh of 9,261 wavevectors, and the tunnelling between branches was added."], "known_error": "This method missed our pass mark against measurements at 300 K. For 11 impurities that give few free carriers, r²SCAN's added thermal resistivity is typically off by a factor of 1.6, either way, where the mark was 1.5. The worst three are off by 2.5 to 3, and the conductivity itself typically by 22%. Of 21 pairs of their samples that differ clearly, 15 are in the right order. A twelfth impurity gave no result. It's much worse for dopants that give free carriers. For five in Si, 3C-SiC and GaN, the measured added resistivity is typically four times r²SCAN's, and can be far more, probably because the carriers' own scattering is left out. So these values aren't those of a crystal with that many free carriers. The change in the force constants is cut off beyond the nearest atoms, in every method alike. Against r²SCAN's own forces for a frozen sound wave, on ten dopants, that put the bonds' part of the scattering off by about 10% in the middle of the acoustic band, and by a typical factor of 1.5 (2.7 at worst) at the lowest frequencies tested, either way. Against published calculations of 12 defects, r²SCAN's added resistivity is within 40% for nine. For three shallow dopants it's about two to four times smaller than theirs, which we haven't explained."}, "results": {"r²SCAN": {"mean_conductivity_at_300_K_without_free_carriers_W_per_m_K": {"pure": 788, "1e17 per cm³": 788, "1e18 per cm³": 787, "1e19 per cm³": 774, "1e20 per cm³": 678, "1e21 per cm³": 396}, "defects_per_cm3_that_lower_it_by": {"a tenth": 6.6e+19, "half": "over 1e21"}, "with_1e20_defects_per_cm3": {"fall_at_300_K_percent": 14, "added_thermal_resistivity_at_300_K_m_K_per_kW": 0.21, "conductivity_at_300_K_with_part_of_the_scattering_W_per_m_K": {"the change of mass alone": 783, "the change of the bonds alone": 659}, "other_conductivities_W_per_m_K": {"at 200 K": {"pure": 1530, "with_defects": 1330}, "at 400 K": {"pure": 588, "with_defects": 510}, "at 600 K": {"pure": 414, "with_defects": 369}, "with boundaries that limit free paths to 20 nm, at 300 K": {"pure": 67.5, "with_defects": 64.6}, "with boundaries that limit free paths to 100 nm, at 300 K": {"pure": 216, "with_defects": 194}, "with boundaries that limit free paths to 1000 nm, at 300 K": {"pure": 535, "with_defects": 457}}, "below_which_half_of_the_heat_is_carried_by_relaxation_times_at_300_K": {"frequency_THz": {"pure": 11}, "free_path_nm": {"pure": 270}}, "mean_scattering_rates_of_phonons_at_300_K_per_ns": {"3 THz": {"by_the_defects": 0.013, "by_their_mass_alone": 0.00045, "by_their_bonds_alone": 0.013, "in_the_pure_crystal": 5.4}, "4 THz": {"by_the_defects": 0.043, "by_their_mass_alone": 0.0015, "by_their_bonds_alone": 0.042, "in_the_pure_crystal": 9.0}, "6 THz": {"by_the_defects": 0.23, "by_their_mass_alone": 0.0078, "by_their_bonds_alone": 0.23, "in_the_pure_crystal": 19}, "8 THz": {"by_the_defects": 0.8, "by_their_mass_alone": 0.026, "by_their_bonds_alone": 0.81, "in_the_pure_crystal": 27}, "12 THz": {"by_the_defects": 5.7, "by_their_mass_alone": 0.16, "by_their_bonds_alone": 6.6, "in_the_pure_crystal": 39}, "16 THz": {"by_the_defects": 27, "by_their_mass_alone": 0.8, "by_their_bonds_alone": 37, "in_the_pure_crystal": 69}}}, "lowest_resonance": "none up to 24 THz, below which over 90% of the pure crystal's heat is carried", "the_guest's_neighbours": [{"to": "4 N", "distance_Å": 1.65, "stretching_constant_eV_per_Å2": 8.8}], "B's_neighbours_in_the_pure_crystal": [{"to": "4 N", "distance_Å": 1.56, "stretching_constant_eV_per_Å2": 9.3}], "principal_stiffnesses_against_moving_that_atom_alone_eV_per_Å2": {"Be": [23.2, 23.2, 23.2], "B in the pure crystal": [33.1, 33.1, 33.1]}}, "HSE06": {"mean_conductivity_at_300_K_without_free_carriers_W_per_m_K": {"pure": 879, "1e17 per cm³": 879, "1e18 per cm³": 877, "1e19 per cm³": 863, "1e20 per cm³": 753, "1e21 per cm³": 436}, "defects_per_cm3_that_lower_it_by": {"a tenth": 6.4e+19, "half": 9.8e+20}, "with_1e20_defects_per_cm3": {"fall_at_300_K_percent": 14, "added_thermal_resistivity_at_300_K_m_K_per_kW": 0.19, "conductivity_at_300_K_with_part_of_the_scattering_W_per_m_K": {"the change of mass alone": 873, "the change of the bonds alone": 732}, "other_conductivities_W_per_m_K": {"at 200 K": {"pure": 1720, "with_defects": 1480}, "at 400 K": {"pure": 651, "with_defects": 562}, "at 600 K": {"pure": 460, "with_defects": 408}, "with boundaries that limit free paths to 20 nm, at 300 K": {"pure": 69.4, "with_defects": 66.4}, "with boundaries that limit free paths to 100 nm, at 300 K": {"pure": 226, "with_defects": 203}, "with boundaries that limit free paths to 1000 nm, at 300 K": {"pure": 579, "with_defects": 491}}, "below_which_half_of_the_heat_is_carried_by_relaxation_times_at_300_K": {"frequency_THz": {"pure": 11}, "free_path_nm": {"pure": 310}}, "mean_scattering_rates_of_phonons_at_300_K_per_ns": {"3 THz": {"by_the_defects": 0.013, "by_their_mass_alone": 0.00043, "by_their_bonds_alone": 0.013, "in_the_pure_crystal": 4.7}, "4 THz": {"by_the_defects": 0.043, "by_their_mass_alone": 0.0014, "by_their_bonds_alone": 0.042, "in_the_pure_crystal": 8.4}, "6 THz": {"by_the_defects": 0.23, "by_their_mass_alone": 0.0074, "by_their_bonds_alone": 0.23, "in_the_pure_crystal": 16}, "8 THz": {"by_the_defects": 0.79, "by_their_mass_alone": 0.025, "by_their_bonds_alone": 0.8, "in_the_pure_crystal": 23}, "12 THz": {"by_the_defects": 5.7, "by_their_mass_alone": 0.16, "by_their_bonds_alone": 6.6, "in_the_pure_crystal": 35}, "16 THz": {"by_the_defects": 27, "by_their_mass_alone": 0.76, "by_their_bonds_alone": 37, "in_the_pure_crystal": 65}}}, "lowest_resonance": "none up to 24 THz, below which over 90% of the pure crystal's heat is carried", "the_guest's_neighbours": [{"to": "4 N", "distance_Å": 1.64, "stretching_constant_eV_per_Å2": 10.0}], "B's_neighbours_in_the_pure_crystal": [{"to": "4 N", "distance_Å": 1.56, "stretching_constant_eV_per_Å2": 10.5}], "principal_stiffnesses_against_moving_that_atom_alone_eV_per_Å2": {"Be": [24.6, 24.6, 24.6], "B in the pure crystal": [34.8, 34.8, 34.8]}}, "PBEsol": {"mean_conductivity_at_300_K_without_free_carriers_W_per_m_K": {"pure": 844, "1e17 per cm³": 844, "1e18 per cm³": 842, "1e19 per cm³": 828, "1e20 per cm³": 719, "1e21 per cm³": 412}, "defects_per_cm3_that_lower_it_by": {"a tenth": 6.1e+19, "half": 9.3e+20}, "with_1e20_defects_per_cm3": {"fall_at_300_K_percent": 15, "added_thermal_resistivity_at_300_K_m_K_per_kW": 0.21, "conductivity_at_300_K_with_part_of_the_scattering_W_per_m_K": {"the change of mass alone": 838, "the change of the bonds alone": 699}, "other_conductivities_W_per_m_K": {"at 200 K": {"pure": 1640, "with_defects": 1400}, "at 400 K": {"pure": 626, "with_defects": 538}, "at 600 K": {"pure": 436, "with_defects": 387}, "with boundaries that limit free paths to 20 nm, at 300 K": {"pure": 69.5, "with_defects": 66.4}, "with boundaries that limit free paths to 100 nm, at 300 K": {"pure": 225, "with_defects": 201}, "with boundaries that limit free paths to 1000 nm, at 300 K": {"pure": 566, "with_defects": 477}}, "below_which_half_of_the_heat_is_carried_by_relaxation_times_at_300_K": {"frequency_THz": {"pure": 11}, "free_path_nm": {"pure": 290}}, "mean_scattering_rates_of_phonons_at_300_K_per_ns": {"3 THz": {"by_the_defects": 0.014, "by_their_mass_alone": 0.00048, "by_their_bonds_alone": 0.014, "in_the_pure_crystal": 5.2}, "4 THz": {"by_the_defects": 0.047, "by_their_mass_alone": 0.0015, "by_their_bonds_alone": 0.046, "in_the_pure_crystal": 9.2}, "6 THz": {"by_the_defects": 0.25, "by_their_mass_alone": 0.0082, "by_their_bonds_alone": 0.25, "in_the_pure_crystal": 17}, "8 THz": {"by_the_defects": 0.89, "by_their_mass_alone": 0.028, "by_their_bonds_alone": 0.91, "in_the_pure_crystal": 23}, "12 THz": {"by_the_defects": 6.9, "by_their_mass_alone": 0.18, "by_their_bonds_alone": 8.2, "in_the_pure_crystal": 37}, "16 THz": {"by_the_defects": 29, "by_their_mass_alone": 0.83, "by_their_bonds_alone": 38, "in_the_pure_crystal": 69}}}, "lowest_resonance": "none up to 24 THz, below which over 90% of the pure crystal's heat is carried", "the_guest's_neighbours": [{"to": "4 N", "distance_Å": 1.64, "stretching_constant_eV_per_Å2": 9.8}], "B's_neighbours_in_the_pure_crystal": [{"to": "4 N", "distance_Å": 1.56, "stretching_constant_eV_per_Å2": 10.0}], "principal_stiffnesses_against_moving_that_atom_alone_eV_per_Å2": {"Be": [23.6, 23.6, 23.6], "B in the pure crystal": [33.0, 33.0, 33.0]}}}, "agreement": "At 300 K, 1e20 of these defects per cm³ lower the mean conductivity by 14% in r²SCAN, 14% in HSE06 and 15% in PBEsol. So the methods agree closely on the added resistivity, whose largest value is 1.08 times the smallest. Beside that of the B that it replaces, the guest's mean stiffness is 30% lower in r²SCAN, 29% lower in HSE06 and 28% lower in PBEsol. In every method the change of the bonds alone scatters more than that of mass. None of them has a resonance in the range that was searched.", "structure": {"host": {"cell_in_Å": {"r²SCAN": {"a": 3.613}, "HSE06": {"a": 3.597}, "PBEsol": {"a": 3.607}}, "sites_in_r²SCAN": [["B", "4a", 0.0, 0.0, 0.0], ["N", "4c", 0.25, 0.25, 0.25]], "starting_structure": "a measured one from the Crystallography Open Database"}, "the_guest's_place_in_r²SCAN_as_fractions_of_the_cell": [0.0, 0.0, 0.0], "nearby_atoms_in_r²SCAN_in_Å_from_the_guest_with_x_along_a_and_y_in_the_plane_of_a_and_b": [["Be", 0.0, 0.0, 0.0], ["N", 0.95, 0.95, 0.95], ["N", -0.95, -0.95, 0.95], ["N", -0.95, 0.95, -0.95], ["N", 0.95, -0.95, -0.95], ["B", 1.8, 1.8, 0.02], ["B", -1.8, -1.8, 0.02], ["B", -1.8, 0.02, -1.8], ["B", -0.02, 1.8, -1.8], ["B", 1.8, 0.02, 1.8], ["B", -0.02, -1.8, 1.8], ["B", 1.8, -1.8, -0.02], ["B", 0.02, -1.8, -1.8], ["B", 1.8, -0.02, -1.8], ["B", -1.8, 1.8, -0.02], ["B", -1.8, -0.02, 1.8], ["B", 0.02, 1.8, 1.8]]}, "notes": {"on all the methods": ["These values are for this defect alone, spread at random, with no clusters or precipitates. The higher concentrations may be far more than the crystal can dissolve.", "A charged defect comes with free carriers or with other defects that balance its charge, and their own scattering is left out, as is any heat that carriers conduct. For a shallow dopant, the free carriers can scatter more than the dopant does.", "The charge's pull on the ions is included only within the supercell. In 16 tests in r²SCAN, carrying it on to 11 Å by Coulomb's law typically raised the added resistivity by about 10% (from −4 to +21%), so it's probably a little low here, unless other charges screen that pull. The rates at the lowest frequencies typically rose by half, and at most nearly threefold, while some others fell. In 56 more tests it moved the lowest resonance by over 10% in about a tenth, and at most by a factor of two.", "Spin–orbit coupling is left out.", "In r²SCAN, the added resistivity at 1e20 per cm³ changes by 1.1% without the finest mesh of wavevectors, by relaxation times, and by 1.1% if the second neighbours' own force constants come from the strain alone.", "The pure crystal's own force constants and scattering rates were calculated once beforehand, in 86 core-hours, which the runs below leave out.", "VASP prints its BRMIX warning once in a charged cell's first, rough run, since that starts from neutral atoms' density. That one is harmless."]}, "run_times": ["r²SCAN relaxation in VASP (64 atoms): 120 s on 32 vCPUs (AMD EPYC).", "r²SCAN relaxation in VASP, 2 runs (64 to 216 atoms): 23 to 498 s each on 16 vCPUs (AMD EPYC, Intel Xeon).", "r²SCAN force constants in VASP, 2 runs (64 to 216 atoms): 260 to 1,862 s each on 16 vCPUs (Intel Xeon).", "the change in the force constants, and the supercell's stability, 4 runs: 1 to 2 s each on 4 vCPUs (AMD EPYC, Intel Xeon).", "the T-matrix, and the Boltzmann equation in phono3py, 3 runs: 276 to 398 s each on 16 vCPUs (AMD EPYC, Intel Xeon).", "the scattering's phase shifts, for any resonances, 3 runs: 87 to 110 s each on 16 vCPUs (AMD EPYC).", "HSE06 relaxation in VASP (64 atoms): 114 s on 16 vCPUs (Intel Xeon).", "HSE06 force constants in VASP (64 atoms): 584 s on 16 vCPUs (AMD EPYC).", "PBEsol relaxation in VASP (64 atoms): 27 s on 16 vCPUs (AMD EPYC).", "PBEsol force constants in VASP (64 atoms): 112 s on 16 vCPUs (Intel Xeon)."]}